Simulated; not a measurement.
{"formula": "K2CeI6", "space_group": "R-3", "property": "Bader charges", "method": {"name": "r²SCAN+rVV10, with Bader's analysis of the density", "program": "our DFT code", "known_error": "In our tests on over 100 crystals, our DFT code's and VASP's mean charges of an element differed by 0.01 e in the median, and by about 0.3 e at most, in perchlorates, where our DFT code's match a calculation with all the electrons."}, "notes": ["A Bader charge is not an oxidation state: in a salt it's usually smaller, and in an alloy it also counts how the atoms share the space.", "Our own script averages the atoms' charges, and gives any maximum of the density on a bond between two like atoms of a non-metal or metalloid to those atoms.", "The values leave out spin–orbit coupling.", "The remaining notes are on the crystal's structure and ground state.", "r²SCAN leaves the 4f electron of trivalent Ce at the Fermi level, which can make an insulator a metal. A partly filled 4f shell has several states in r²SCAN, and a calculation can end in one that is up to 0.1 eV per atom above the lowest.", "The gap of a halide in r²SCAN+rVV10 is typically 25 to 35% too narrow, by our tests.", "With spin–orbit coupling a gap in r²SCAN+rVV10 is usually too narrow, so it needn't be nearer the real one than the gap without."], "caution": "The crystal's structure or ground state is in some doubt; see the notes after the results.", "values": {"mean_charges_e": {"K": 0.85, "Ce": 1.86, "I": -0.59}, "mean_basin_volumes_Å3": {"K": 24.4, "Ce": 20.2, "I": 53.9}}, "structure": {"cell": {"a": 8.306, "c": 19.791}, "sites": [["K", "6c", 0, 0, 0.2847], ["Ce", "3a", 0, 0, 0], ["I", "18f", 0.0768, 0.3305, 0.0865]], "relaxed_in": "r²SCAN+rVV10", "starting_structure": "a calculated one, made by putting other elements into a structure from the Materials Project or the Crystallography Open Database and relaxing it with the learned potential PET-OMat"}, "ground_state": {"method": "r²SCAN+rVV10", "program": "our DFT code", "energy_above_hull_meV_per_atom": 44, "magnetic_order": "none"}, "notes_on_the_results": {"notes": ["The remaining notes are on the crystal's structure and ground state.", "The crystal's relaxation moved far from the starting structure.", "Another structure of this formula, one from Alexandria in space group P2_1/c, lies 23 meV per atom below the crystal.", "Its Ce comes out tetravalent, with no moment, which is doubtful in a compound without N, O, F or Cl: in our tests Ce was trivalent in all 30 such compounds that had a gap and a measured structure, though most of their formulas ask for that. So the real crystal, if it exists, may have moments on Ce, and then a narrower gap or none, whatever the method's usual error."]}, "run_times": {"this_property": ["Our DFT code, r²SCAN+rVV10 single point with Bader charges (9 atoms, 98 k-points): 64 s on 4 vCPUs (Intel Xeon)."]}}